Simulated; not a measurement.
{"formula": "Ra2AlCmO5", "space_group": "P2_1/m", "property": "band gap", "method": {"name": "HSE06, without phonons or spin–orbit coupling, but for the values that name the coupling", "program": "dft", "known_error": "We have no test on such magnets, and in our tests on four magnetic dioxides of actinides HSE06 missed the measured gap by 0.3 eV on average."}, "notes": ["That is with the moments along c, and is only an estimate, since a magnet's band edges may be other states in the two methods.", "The remaining notes are on the crystal's structure and ground state.", "Nearly all the compounds of Cm and Ra from which the hull is built are copies of like elements' compounds, so a missing competing phase is likelier than usual.", "r²SCAN can choose the wrong magnetic order, or give one to a crystal that really has none."], "structure": {"cell": {"a": 7.445, "b": 6.223, "c": 7.625, "beta": 117.72}, "sites": [["Ra", "2e", 0.1652, 0.25, 0.3655], ["Ra", "2e", 0.6257, 0.25, 0.8836], ["Al", "2e", 0.6669, 0.25, 0.3375], ["Cm", "2e", 0.1065, 0.25, 0.8527], ["O", "2a", 0, 0, 0], ["O", "2e", 0.4027, 0.25, 0.1733], ["O", "2e", 0.7457, 0.25, 0.5946], ["O", "4f", 0.2349, 0.5185, 0.7254]], "relaxed_in": "r²SCAN", "starting_structure": "a guess, made by putting other elements into another crystal's structure, with its cell estimated from like compounds, by learned potentials and a fit to DFT's volumes"}, "values": {"band_gap_eV": 3.85, "gap_type": "direct", "valence_top_at": "Γ", "conduction_bottom_at": "Γ", "least_direct_gap_eV": 3.85, "band_gap_with_spin_orbit_eV": 3.44}, "ground_state": {"method": "r²SCAN", "program": "dft", "energy_above_hull_meV_per_atom": 0, "band_gap_eV": 2.65, "band_gap_with_spin_orbit_eV": 2.25, "magnetic_order": "antiferromagnetic"}, "notes_on_the_results": {"notes": ["The gap with spin–orbit coupling is HSE06's, less the 0.41 eV that the coupling takes from the gap in r²SCAN on this structure.", "The remaining notes are on the crystal's structure and ground state.", "The crystal's relaxation began in space group P2_1 with 18 atoms in the primitive cell, and ended within 0.03 Å of the higher symmetry of space group P2_1/m."]}, "run_times": {"this_property": ["HSE06 single point with band energies (18 atoms, 30 k-points, bands at 6 k-points, spin-polarised): 12 min on 32 vCPUs (Intel Xeon)."]}}